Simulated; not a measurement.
{"formula": "HfCuBi", "space_group": "Pmma", "property": "orbital make-up of the electronic states", "method": {"name": "r²SCAN+rVV10, with Löwdin's projections of the states", "program": "our DFT code", "known_error": "In our tests on 61 crystals, our DFT code and VASP agreed within 0.05 eV on a centre and 1 point on a share nine times in ten, but another choice of orbitals often changes a share by 10 to 60% of itself, and typically moves a centre by 0.1 eV, or by 0.3 for an early metal's d and 0.7 for a metal's p."}, "notes": ["Our DFT code projects the states on free atoms' orbitals, made orthogonal by Löwdin's method, and our own script averages over energy, so counts and shares are approximate.", "A shell's centre is the mean energy of the middle 80% of its filled states, over all its element's atoms, and its marks are the means around their 10% and 90% points. Its count includes its share of the bonds, so a formally empty shell has one too.", "Energies are from the Fermi level, and states are counted down to −12 eV, or −17 for Hf 5d, Bi 6s and Bi 6p. A shell may have gaps between its marks, so its centre is a mean and needn't be a level. Weight in a distant band can pull a mark far out, and the centre too.", "Densities of states are of both spins, and are converged to about 5%, except beside narrow peaks and in dips. Those at the Fermi level are averaged over about 0.1 eV, so beside a steep edge they take in its tail.", "The rest of the states lies in shells that aren't named, such as most elements' outer s, or in no orbital, as between the atoms. Most metals' empty p shells aren't projected on, so their neighbours' counts and shares take in part of that weight.", "These states are calculated without spin–orbit coupling, which would split Bi 6p and Hf 5d."], "caution": "The crystal's structure or ground state is in some doubt; see the notes after the results.", "structure": {"cell": {"a": 4.172, "b": 3.222, "c": 10.003}, "sites": [["Hf", "2e", 0.25, 0, 0.1545], ["Cu", "2f", 0.25, 0.5, 0.9367], ["Bi", "2f", 0.25, 0.5, 0.6651]], "relaxed_in": "r²SCAN+rVV10", "starting_structure": "a calculated one from the Alexandria database"}, "values": {"filled_shells": {"Hf 5d": {"electrons_per_atom": 3.1, "centre_eV": -2.32, "lower_mark_eV": -5.8, "upper_mark_eV": -0.3}, "Cu 3d": {"electrons_per_atom": 9.6, "centre_eV": -3.65, "lower_mark_eV": -4.6, "upper_mark_eV": -2.5}, "Bi 6s": {"electrons_per_atom": 1.8, "centre_eV": -10.79, "lower_mark_eV": -12.2, "upper_mark_eV": -5.3}, "Bi 6p": {"electrons_per_atom": 3.4, "centre_eV": -2.66, "lower_mark_eV": -5.6, "upper_mark_eV": -0.8}}, "states_at_the_fermi_level_per_eV_per_atom": 0.51, "mean_states_per_eV_per_atom_in_ranges_from_the_fermi_level": {"−1.5 to 0 eV": 0.62, "−0.3 to 0 eV": 0.66, "0 to 0.3 eV": 0.48, "0 to 1.5 eV": 0.4}, "shares_at_the_fermi_level_percent": {"Hf 5d": 56, "Bi 6p": 23, "Cu 3d": 9, "Bi 6s": 2, "the rest": 10}, "states_at_the_fermi_level_per_eV_per_atom_of_its_element": {"Hf 5d": 0.85, "Cu 3d": 0.14, "Bi 6s": 0.027, "Bi 6p": 0.34}}, "ground_state": {"method": "r²SCAN+rVV10", "program": "our DFT code", "energy_above_hull_meV_per_atom": 41, "magnetic_order": "antiferromagnetic"}, "notes_on_the_results": {"notes": ["Within 1.5 eV of the Fermi level the density of states, per eV and atom and averaged over about 0.1 eV, is highest (0.94) at the lower end of that range. Within 1.5 eV of the Fermi level it is lowest (0.26) at +1.05 eV.", "The remaining notes are on the crystal's structure and ground state.", "DFT often gives a metal weak moments that the real one lacks, so this one's may not be real."]}, "run_times": {"this_property": ["Our DFT code, r²SCAN+rVV10 single point with density of states (12 atoms, 220 k-points, 1,120-point k-mesh for the density of states, spin-polarised): 1.8 min on 16 vCPUs (AMD EPYC)."]}}